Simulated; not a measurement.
{"formula": "CoTeO3", "space_group": "Pnma", "property": "electronic permittivity and Born charges", "method": {"name": "HSE06 perturbation theory, with the ions held, on the structure from r²SCAN+U (U = 2.3 eV on Co), in its magnetic order", "program": "dft", "known_error": "In our tests of HSE06 on 15 magnetic insulators, beside four in which it gave no value or didn't finish, the electronic permittivity was typically 6% from the measured one, and no crystal's mean error was much over 10%, except in two compounds of Eu, whose values were 20 and 51% too high."}, "notes": ["The indices and the reflectance, at normal incidence, hold well below the gap and above the vibrations, and the polarisability is by Clausius and Mossotti's relation. A single permittivity is a mean over directions, and the single index and the reflectance follow from the mean electronic permittivity. The principal indices are listed lowest first, and the birefringence is their spread.", "Tensors have x along a and y in the plane of a and b, and a Born tensor is that of the atom at its site's listed position, with a row for each direction of the field. An element's sites are numbered in the structure's order.", "The structure's stability wasn't tested in HSE06.", "The values leave out spin–orbit coupling.", "The remaining notes are on the crystal's structure and ground state.", "In our tests on oxides, the gap in r²SCAN with a U missed measured ones by 0.5 eV on average, and was about as often too wide as too narrow.", "r²SCAN+U can choose the wrong magnetic order, or give one to a crystal that really has none."], "values": {"electronic_permittivity": 4.84, "refractive_index": 2.2, "principal_refractive_indices": [2.121, 2.197, 2.275], "birefringence": 0.154, "reflectance_below_the_gap": 0.14, "electronic_polarisability_Å3_per_formula_unit": 8.14, "electronic_permittivity_tensor": [[4.5, 0, 0], [0, 5.18, 0], [0, 0, 4.83]], "born_charges_e": [{"site": "Co", "mean": 2.41, "tensor": [[2.64, -0.07, 0.28], [0.12, 2.26, 0.12], [-0.17, -0.51, 2.32]]}, {"site": "Te", "mean": 4.24, "tensor": [[3.58, 0, 0.27], [0, 5.13, 0], [0.51, 0, 4.01]]}, {"site": "O1", "mean": -2.11, "tensor": [[-1.56, 0, -0.2], [0, -1.87, 0], [-0.58, 0, -2.91]]}, {"site": "O2", "mean": -2.27, "tensor": [[-2.33, 0.18, -0.11], [0.71, -2.76, 0.05], [-0.42, 0.23, -1.71]]}]}, "structure": {"cell": {"a": 6.026, "b": 7.54, "c": 5.352}, "sites": [["Co", "4a", 0, 0, 0], ["Te", "4c", 0.0099, 0.25, 0.4867], ["O", "4c", 0.4488, 0.25, 0.6635], ["O", "8d", 0.1837, 0.565, 0.6331]], "relaxed_in": "r²SCAN+U (U = 2.3 eV on Co)", "starting_structure": "a calculated one from the Materials Project"}, "ground_state": {"method": "r²SCAN+U", "program": "dft", "energy_above_hull_meV_per_atom": 41, "magnetic_order": "antiferromagnetic"}, "run_times": {"this_property": ["HSE06 single point (20 atoms, 24 k-points, spin-polarised): 4.8 min on 16 vCPUs (AMD EPYC).", "HSE06 DFPT permittivity and Born charges with their ground state (20 atoms, 24 k-points, spin-polarised): 16 min on 32 vCPUs (AMD EPYC).", "Together these used 10 vCPU-hours."]}}